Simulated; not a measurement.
{"formula": "Sr2Pd4SnAs3", "space_group": "P-4m2", "property": "optical response and colour of a metal", "method": {"name": "r²SCAN", "program": "dft", "known_error": "In our tests on 21 metals, its reflectance near 633 nm missed the measured one by 4 percentage points in the median, but by 19 to 28 in copper, TiN and AuAl₂, and in an earlier test by 38 in VN."}, "notes": ["The spectrum is that of independent particles, without local fields or spin–orbit coupling. The free electrons' damping isn't calculated, but taken as 0.1 eV. The transitions between bands are smeared by 0.1 eV, and their lifetimes, which would smooth peaks and dips, are left out.", "A reflectance is a flat surface's at normal incidence, and the colour is that of its mirror reflection in daylight. They and ε are means over polarisations. The film is free-standing and has that mean ε, and the sunlight is AM1.5G. The sphere is far smaller than the wavelength, and a value for a range is a mean over photon energy. The dip is the lowest clear local minimum from 390 to 750 nm, and its place is only rough.", "The lowest plasmon is taken as the first energy at which ε₁ rises through zero with an ε₂ under 2, or under 5 if that zero is sharp. The strongest peak of energy loss can lie far higher. Over 8 eV ε₁ often grazes zero, so the plasmon can be many eV wide, and another zero could have counted. Its energy hasn't been tested against measurement."], "values": {"unscreened_plasma_energy_of_free_electrons_eV": 4.32, "least_unscreened_plasma_energy_over_polarisations_eV": 3.69, "polarisation_of_plasmon_and_onset": "across c", "lowest_plasmon_eV": 13.37, "interband_onset_eV": null, "reflectance_percent": {"450 nm": 22, "550 nm": 54, "633 nm": 61, "650 nm": 62}, "permittivity_at_633_nm": {"ε1": -7.0, "ε2": 8.9}, "dip_in_reflectance": {"wavelength_nm": 440, "reflectance_percent": 21}, "interband_ε2": {"0.5 eV": 66, "0.75 eV": 41, "1 eV": 25, "1.25 eV": 23, "1.5 eV": 14, "2 eV": 8.1, "3 eV": 4.6, "5 eV": 6.8}, "plasmonic_quality_−ε1/ε2_at_633_nm": 0.79, "colour_CIELAB": {"L*": 78, "a*": -2, "b*": 34, "C*": 34}, "sunlight_absorbed_by_an_opaque_piece_percent": 40, "daylight_through_a_10_nm_film_percent": 52, "width_of_hyperbolic_range_eV": 0.0, "absorption_of_a_small_sphere_in_water_um2_per_um3": {"400 to 700 nm": 32, "700 to 1350 nm": 6.4}, "mean_interband_ε2_from_800_to_2500_nm": 30}, "structure": {"cell": {"a": 4.417, "c": 10.603}, "sites": [["Sr", "2g", 0, 0.5, 0.2376], ["Pd", "1a", 0, 0, 0], ["Pd", "1b", 0.5, 0.5, 0], ["Pd", "2g", 0, 0.5, 0.6398], ["Sn", "1c", 0.5, 0.5, 0.5], ["As", "1d", 0, 0, 0.5], ["As", "2g", 0, 0.5, 0.8749]], "relaxed_in": "r²SCAN", "starting_structure": "a calculated one from the Alexandria database"}, "ground_state": {"method": "r²SCAN", "program": "dft", "energy_above_hull_meV_per_atom": 64, "magnetic_order": "none"}, "notes_on_the_results": {"notes": ["The free electrons' plasma energy is 4.32 eV (4.6 across c and 3.7 along c). The plasmon is given for light polarised across c, where the crystal conducts best. That polarisation's ε₁ first rises through zero at 2.62 eV, but with an ε₂ of 4.7 that is too damped to count as a plasmon. With such a loss a zero counts only if its width is under a fifth of its energy, and this one's width is 0.95 eV. The lowest zero that is sharp, or has little loss, is the plasmon at 13.37 eV. By axis, the lowest plasmons are: none under 8 eV (a zero at 2.62 eV is too damped) across c and 2.69 eV along c.", "Up to 8 eV, the mean ε₂ of the transitions between bands has a local peak of 8.0 at 3.5 eV. For light polarised across c, the ε₂ of the transitions between bands is already over 1 at 0.3 eV, the lowest energy that is looked at, so no onset is given. A clear window, in which it stays under 1 just above the plasmon, is looked for only where the plasmon lies under 5 eV.", "At 633 nm, depending on the polarisation, it reflects 59% across c and 65% along c, a contrast of 6 points.", "Between 0.5 and 5 eV, a small sphere of it in water absorbs with its most prominent peak at 2.48 eV, where its cross-section for each volume is 53 μm² per μm³ and ε is −2.6 + 3.4i for the polarisation that absorbs most. The sphere's plasmon needs ε₁ near −3.5 and a small ε₂.", "From 5.98 eV to 6.68 eV, ε₁ is negative for one polarisation and positive for another, and that is the widest of several such stretches. But to count as hyperbolic it has to be larger in size than ε₂ in both, and no such range is 0.05 eV wide. Within that stretch it comes nearest at 6.52 eV, where ε is 0.43 + 4.9i across c and −0.40 + 4.3i along c."]}, "run_times": {"this_property": ["r²SCAN single point with independent-particle optics (10 atoms, 294 k-points, 147-point k-mesh for the optics, 168 bands, k·p interpolation between the k-points): 1.8 min on 4 vCPUs (AMD EPYC)."]}}